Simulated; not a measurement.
{"formula": "Ba2LaIr", "space_group": "R3m", "property": "Mössbauer parameters", "of": {"nucleus": "193Ir"}, "method": {"name": "r²SCAN", "program": "dft", "known_error": "These runs use the DFT code's usual PAW data, as the ground state did."}, "notes": ["The hyperfine field rests on the calculated magnetic order, leaves out its orbital and dipolar parts, which can be as large, and isn't given as a value. It has hardly been tested at this nucleus, and may be several times off.", "Spin–orbit coupling is left out, which can move the gradients at and beside Ir. In our tests it moved some heavy elements' by next to nothing, and Bi's in Bi₂Se₃ by over half.", "The gradients are those of the magnetic state, whose order, uneven filling of the orbitals or slight distortion can give a site a gradient or an asymmetry that the structure's symmetry forbids.", "The remaining notes are on the crystal's structure and ground state.", "r²SCAN can give a metal moments that are too large, or that the real one lacks, and can choose the wrong order."], "structure": {"cell": {"a": 4.389, "c": 32.425}, "sites": [["Ba", "3a", 0, 0, 0], ["Ba", "3a", 0, 0, 0.2103], ["La", "3a", 0, 0, 0.4298], ["Ir", "3a", 0, 0, 0.7244]], "relaxed_in": "r²SCAN", "starting_structure": "a calculated one from the Alexandria database"}, "values": {"sites": {"Ir": {"isomer_shift_mm_per_s": 3.35, "quadrupole_splitting_mm_per_s": -1.31, "Vzz_1e21_V_per_m2": -8.51, "asymmetry": 0, "Vzz_axis": "along c", "contact_hyperfine_field_T": null}}}, "ground_state": {"method": "r²SCAN", "program": "dft", "energy_above_hull_meV_per_atom": null, "magnetic_order": "ferromagnetic", "kind_of_order_is_decided_in_this_method": false}, "notes_on_the_results": {"notes": ["The parameters are for atoms at rest. Velocities are for the γ ray of 73 keV. The splitting has the sign of eQVzz, for the ground level's tabulated quadrupole moment Q of +751 mb (Stone, IAEA, INDC(NDS)-0833, 2021).", "At Ir the calculation gives a contact hyperfine field of +20.4 T, counted as positive along the crystal's net spin moment.", "The isomer shift is against Ir metal, from the density at the nucleus by a straight line that is fitted to the measured shifts of 7 sites. So few sites make the known error itself unsure, and five of them are complex ions, which we calculated in salts of our own choice.", "The remaining notes are on the crystal's structure and ground state.", "We don't give the energy above the hull, which is in doubt."]}, "run_times": {"this_property": ["r²SCAN single point with electric field gradients (4 atoms, 6,272 k-points, spin-polarised): 5.5 min on 16 vCPUs (Intel Xeon).", "r²SCAN single point with electric field gradients on a coarser k-mesh as a check (4 atoms, 2,700 k-points, spin-polarised): 12 min on 4 vCPUs (Intel Xeon).", "Together these used 2.3 vCPU-hours."]}}